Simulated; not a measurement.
{"film": "amorphous Al₂SiO₅", "guest": "V", "method": "Plane-wave PAW DFT in our DFT code, at Γ, in fixed periodic cells with one added atom of the guest. Many starts were proposed by a learned potential, and r²SCAN found every structure here, with a cutoff of 330 eV, coarse grids and a held total spin. Energies are single points at those structures, with a free spin and the program's search for lower electronic states, in r²SCAN, r²SCAN+rVV10 and PBEsol at 570 eV, and in HSE06 and DD-PBE0 at 510 eV. (The cutoffs are smooth, and the program's warnings quote their upper ends, 10% higher.) Another method may prefer another site, spin or path than r²SCAN's. DD-PBE0 is PBE0 with 1/ε∞ of exact exchange, here 0.39. A full shell with a wide gap was tested for a magnetic state only in r²SCAN. There is no spin–orbit coupling, and no thermal or zero-point term. A cell's highest filled and lowest empty Kohn–Sham levels are given where they lie at the guest, shifted for its images, which can put them outside the gap.", "cells": "The film is modelled by 6 periodic cells, with no surface, which were chosen from 8 for a low energy, a wide gap and few dangling bonds. First the learned potential PET-MAD-S 1.6 quenched them from the melt at a median rate of about 70 K/ps, with springs to keep hot anions from pairing. r²SCAN, in an earlier build of our DFT code, then aged each by keeping whichever of over 100 local disturbances lowered it, and r²SCAN+rVV10 relaxed it to zero stress. This record uses 2 of them.", "check_against_measurements": "We found no measured energy of solution or charge level to check these against. Ten ions' bonds in silica, two silicate glasses and As₂Se₃ were a mean of 3.7% from those in X-ray absorption, and mostly too long, which missed our mark of 3%. The measured ions have compensating charges nearby, which these lack, and six are in a glass of another composition.", "known_errors": "Cells scatter by a median 0.14 eV, and in 10 trials another seed's first search moved the stablest energy by a mean of 0.15 eV (each about 6% of a typical one), and at worst by 0.65 eV. In cells four times as large, 9 energies at charge +1 moved by a mean of 0.02 eV (about 1%), 16 at +2 by 0.10 eV (2%), and 10 at higher charges by 0.25 eV (5%), and at worst by 0.53 eV. About a tenth of charged sites have a potential that is centred away from the guest, and can be further off. VASP's r²SCAN, at the same structures, differed from 21 energies of solution by a mean of 0.04 eV (1.5%). A search twice as hard found a site over 0.1 eV lower for 16 of 81 charges, and ended that much higher for 3. Real films have rarer and deeper sites, and other defects, than a few small cells do, and their density may differ.", "film_alone": {"atoms_in_a_cell": {"Al": 28, "O": 70, "Si": 14}, "density_g_per_cm3": 2.85, "r²SCAN_permittivity_at_Γ_as_a_median_of_three_cells": {"static": 6.53, "optical": 2.55}, "gap_at_Γ_eV": {"r²SCAN": 4.64, "r²SCAN+rVV10": 4.55, "PBEsol": 3.92, "HSE06": 5.75, "DD-PBE0": 7.94}}, "definitions": "An energy of solution is that of moving one atom from its own crystal (bcc V, relaxed in each semilocal method on a dense mesh), or from the vacuum, to the lowest site found in a cell. Any electrons go to or from the middle of that method's gap. A real contact sets another Fermi level, and each eV higher adds the charge × 1 eV, so a negative energy needn't mean that the metal dissolves. A charge is the whole cell's, and needn't be the guest's oxidation state. Its images are corrected by Kumagai and Oba's scheme. Charges from 0 to +3 were tried. A learned potential relaxed over 100 starts in a cell, in its voids and its bonds, and at each charge r²SCAN relaxed the lowest few and some others. In cell 1 r²SCAN also started from low sites found there for W, Mn and Ta. In cell 2 r²SCAN also started from low sites found there for Ir, Ti and Ru. The guest replaces no atom, so a slow reaction with the film could end lower. A charge has values only if r²SCAN leaves no loose electron, hole or spin in the film in at least half of the cells, though the film's own bonds may take up or give a pair of electrons. A level under 0 or over the gap lies in a band. Two of the film's atoms count as bonded up to 0.33 Å over their covalent radii's sum, unless both are Si, Ge, B or P and they share two or more N, O or C neighbours. A bond is listed as broken or made only if their distance also changes by over 0.5 Å, and a metal's contacts with metals, Si or Ge aren't listed.", "stablest_charge_at_mid-gap": {"r²SCAN": "+2", "r²SCAN+rVV10": "+2", "PBEsol": "+2", "HSE06": "+2", "DD-PBE0": "+2"}, "its_mean_energy_of_solution_eV": {"from_its_crystal": {"r²SCAN": -0.5, "r²SCAN+rVV10": -0.67, "PBEsol": 0.5}, "from_the_free_atom": {"r²SCAN": -5.15, "r²SCAN+rVV10": -5.58, "PBEsol": -5.48, "HSE06": -5.4, "DD-PBE0": -6.01}}, "references'_moments_μB": {"the_free_atom": 5.0}, "mean_charge_levels_over_the_valence_edge_eV": {"r²SCAN": {"+3/+2": 1.26, "+2/0": 3.31}, "r²SCAN+rVV10": {"+3/+2": 1.26, "+2/0": 3.29}, "PBEsol": {"+3/+2": 1.35, "+2/0": 2.86}, "HSE06": {"+3/+2": 2.0, "+2/0": 4.23}, "DD-PBE0": {"+3/+2": 3.13, "+2/0": 5.68}}, "methods_agree_on": {"the_stablest_charge": true, "the_sign_from_its_crystal": false, "the_sign_from_the_free_atom": true}, "by_charge": {"0": {"mean_from_its_crystal_eV": {"r²SCAN": 1.48, "r²SCAN+rVV10": 1.36, "PBEsol": 2.29}, "mean_from_the_free_atom_eV": {"r²SCAN": -3.17, "r²SCAN+rVV10": -3.55, "PBEsol": -3.68, "HSE06": -2.68, "DD-PBE0": -2.59}, "r²SCAN_lowest_sites": {"cell 1": {"from_its_crystal_eV": 1.4, "film's_bonds_changed": {"broken": {"Al–O": 2, "Si–O": 1}, "made": {"Al–O": 3}}, "neighbours_Å": "O 2.18, O 2.18, O 2.30, O 2.33, O 2.52, Si 2.69", "guest's_Bader_charge_e": 1.39, "cell's_moment_μB": 3.0, "guest's_Hirshfeld_moment_μB": 2.7, "highest_filled_level": {"over_the_film's_valence_edge_eV": 2.26, "share_on_the_guest": 0.86}, "atoms_within_3.6_Å_of_the_guest_xyz": "O 0.81 1.95 -0.54; O -0.49 -1.01 -1.87; O 2.08 -0.57 -0.80; O 1.25 1.06 1.65; O -1.44 -2.04 0.32; Si -2.59 0.60 0.44; O 1.03 -2.62 0.20; Si -1.24 -2.30 -1.26; Si 1.91 2.20 0.67; Si 2.47 -1.89 0.04; O -1.09 1.61 -2.45; Al -0.02 0.14 -3.14; Al 0.03 1.40 2.84; Al -0.43 2.93 -1.26; O -0.88 -0.07 3.18; O 1.45 1.08 -2.91; Al 2.90 0.75 -1.67"}, "cell 2": {"from_its_crystal_eV": 1.55, "film's_bonds_changed": {"broken": {"Si–O": 1}}, "neighbours_Å": "O 2.11, O 2.16, O 2.16, O 2.23, Si 2.46", "guest's_Bader_charge_e": 1.2, "cell's_moment_μB": 3.0, "guest's_Hirshfeld_moment_μB": 2.6, "highest_filled_level": {"over_the_film's_valence_edge_eV": 2.58, "share_on_the_guest": 0.85}, "atoms_within_3.6_Å_of_the_guest_xyz": "O 0.09 2.10 -0.14; O -2.08 0.51 -0.31; O 2.04 -0.60 0.38; O 0.18 -2.21 -0.21; Si -0.59 -0.19 2.38; Si 1.71 -1.88 -0.61; Al -1.64 2.24 0.07; Al -2.76 -0.63 0.91; O 1.72 -1.16 -2.15; Al 1.61 2.80 0.35; O 2.03 1.76 1.85; O 0.36 -1.37 2.97; Al 2.72 0.07 1.87; O -2.21 -0.40 2.51; O -2.69 -2.28 0.22; Al -1.23 -3.30 0.23; O -0.24 1.21 3.35"}}}, "+1": {"mean_from_its_crystal_eV": {"r²SCAN": 0.77, "r²SCAN+rVV10": 0.63, "PBEsol": 1.77}, "mean_from_the_free_atom_eV": {"r²SCAN": -3.88, "r²SCAN+rVV10": -4.28, "PBEsol": -4.21, "HSE06": -3.75, "DD-PBE0": -4.03}, "r²SCAN_lowest_sites": {"cell 1": {"from_its_crystal_eV": 0.84, "charge_correction_in_that_eV": 0.32, "film's_bonds_changed": {"broken": {"Al–O": 1}}, "neighbours_Å": "O 2.15, O 2.20, O 2.28, O 2.34", "guest's_Bader_charge_e": 0.99, "cell's_moment_μB": 4.0, "guest's_Hirshfeld_moment_μB": 3.31, "highest_filled_level": {"over_the_film's_valence_edge_eV": 2.55, "share_on_the_guest": 0.86}, "atoms_within_3.6_Å_of_the_guest_xyz": "O 1.07 -1.20 -1.42; O -1.61 0.71 1.31; O 0.76 -0.35 2.12; O -1.11 -0.16 -2.05; Al -2.16 -0.98 1.14; Si 0.13 -0.99 -2.75; O -0.23 2.94 -0.07; O -2.77 -1.65 -0.38; O -1.29 -2.03 2.33; O 2.88 1.52 -0.79; Si 1.70 0.86 2.85; Si -0.09 -1.27 3.21; O 2.82 1.14 1.76; Al -2.91 -0.38 -1.94; Al 2.00 -2.66 -1.19"}, "cell 2": {"from_its_crystal_eV": 0.7, "charge_correction_in_that_eV": 0.27, "film's_bonds_changed": {"broken": {"Al–O": 4, "Si–O": 1}, "made": {"Al–O": 2, "Si–O": 1}}, "neighbours_Å": "O 2.08, O 2.17, O 2.22, O 2.30, O 2.55", "guest's_Bader_charge_e": 1.05, "cell's_moment_μB": 4.0, "guest's_Hirshfeld_moment_μB": 3.25, "highest_filled_level": {"over_the_film's_valence_edge_eV": 3.56, "share_on_the_guest": 0.67}, "atoms_within_3.6_Å_of_the_guest_xyz": "O -0.75 1.93 -0.23; O 1.15 -0.03 -1.84; O 0.89 -2.03 0.16; O -1.17 0.70 1.85; O -0.97 -1.46 -1.85; Al 2.37 -1.26 0.71; Si -1.13 2.25 1.32; Si 0.34 -1.14 -2.72; O 3.02 0.20 0.00; O -2.26 -2.05 0.48; Si -2.38 -1.85 -1.11; O -0.52 -1.54 3.00; O 2.24 -0.90 2.43; Si -1.50 -0.28 3.10; Al -1.08 2.95 -1.59; Si 0.39 -3.56 0.05"}}}, "+2": {"mean_from_its_crystal_eV": {"r²SCAN": -0.5, "r²SCAN+rVV10": -0.67, "PBEsol": 0.5}, "mean_from_the_free_atom_eV": {"r²SCAN": -5.15, "r²SCAN+rVV10": -5.58, "PBEsol": -5.48, "HSE06": -5.4, "DD-PBE0": -6.01}, "r²SCAN_lowest_sites": {"cell 1": {"from_its_crystal_eV": -0.53, "charge_correction_in_that_eV": 0.9, "film's_bonds_changed": {"broken": {"Al–O": 2}, "made": {"Al–O": 2, "Si–O": 1}}, "neighbours_Å": "O 2.02, O 2.07, O 2.25, O 2.33, O 2.45", "guest's_Bader_charge_e": 1.51, "cell's_moment_μB": 3.0, "guest's_Hirshfeld_moment_μB": 2.71, "highest_filled_level": {"over_the_film's_valence_edge_eV": 1.19, "share_on_the_guest": 0.86}, "atoms_within_3.6_Å_of_the_guest_xyz": "O 1.83 -0.20 0.84; O -0.41 1.74 1.05; O 0.09 1.76 -1.39; O 0.62 -2.07 -0.87; O 0.16 -1.70 1.75; Al 1.88 -2.18 0.69; Al 0.44 2.95 -0.03; O -3.11 -0.09 -0.45; Si -1.41 -2.17 1.79; O -2.36 -0.84 1.98; Si -0.55 1.45 -2.86; Al 1.56 -0.54 2.83; Si -0.41 1.80 2.71; Al -1.08 -2.96 -1.12; O -1.89 0.50 -2.77; O 2.22 2.56 0.25; Al 3.00 1.15 1.12; O 0.34 0.59 3.34; O -1.79 -2.89 0.43; O 0.37 0.17 -3.46; O -1.99 -1.94 -2.26"}, "cell 2": {"from_its_crystal_eV": -0.48, "charge_correction_in_that_eV": 1.05, "film's_bonds_changed": {"broken": {"Al–O": 4, "Si–O": 1}, "made": {"Al–O": 2, "Si–O": 1}}, "neighbours_Å": "O 2.06, O 2.11, O 2.13, O 2.18, O 2.26", "guest's_Bader_charge_e": 1.55, "cell's_moment_μB": 3.0, "guest's_Hirshfeld_moment_μB": 2.68, "highest_filled_level": {"over_the_film's_valence_edge_eV": 1.13, "share_on_the_guest": 0.86}, "lowest_empty_level": {"over_the_film's_valence_edge_eV": 3.26, "share_on_the_guest": 0.73}, "atoms_within_3.6_Å_of_the_guest_xyz": "O -0.57 1.97 -0.11; O 1.24 0.10 -1.70; O -0.84 -1.21 -1.54; O 1.00 -1.90 0.34; O -1.00 0.70 1.90; Si 0.42 -1.01 -2.58; Si -0.96 2.29 1.46; O -2.13 -1.92 0.68; Al 2.52 -1.23 0.91; Si -2.31 -1.73 -0.91; O 3.02 0.31 0.24; Si 0.51 -3.45 0.21; Al -0.95 3.06 -1.42; Si -1.37 -0.19 3.23; O -0.42 -1.47 3.19; O 2.31 -0.81 2.60"}}}, "+3": {"mean_from_its_crystal_eV": {"r²SCAN": 0.56, "r²SCAN+rVV10": 0.35, "PBEsol": 1.11}, "mean_from_the_free_atom_eV": {"r²SCAN": -4.09, "r²SCAN+rVV10": -4.56, "PBEsol": -4.86, "HSE06": -4.53, "DD-PBE0": -5.17}, "r²SCAN_lowest_sites": {"cell 1": {"from_its_crystal_eV": 0.14, "charge_correction_in_that_eV": 1.7, "film's_bonds_changed": {"broken": {"Al–O": 4, "Si–O": 1}, "made": {"Al–O": 6, "Si–O": 1}}, "neighbours_Å": "O 1.88, O 1.92, O 2.01, O 2.02", "guest's_Bader_charge_e": 1.91, "cell's_moment_μB": 2.0, "guest's_Hirshfeld_moment_μB": 1.85, "highest_filled_level": {"over_the_film's_valence_edge_eV": -0.27, "share_on_the_guest": 0.78}, "lowest_empty_level": {"over_the_film's_valence_edge_eV": 1.5, "share_on_the_guest": 0.77}, "atoms_within_3.6_Å_of_the_guest_xyz": "O 0.46 -0.85 1.61; O 0.71 -1.04 -1.45; O 0.76 1.61 0.93; O -1.17 1.44 -0.80; Al 1.65 0.55 2.16; O -0.77 -2.71 0.08; Al -1.28 2.60 0.65; O -2.05 1.43 1.70; Al 0.30 -2.80 -1.29; Si -2.20 1.07 -2.06; O -1.55 -0.27 -2.81; Al 0.20 -2.81 1.70; O 3.10 -0.07 1.12; Al 0.09 -0.86 -3.21; O 2.35 -2.63 0.60"}, "cell 2": {"from_its_crystal_eV": 0.98, "charge_correction_in_that_eV": 2.23, "film's_bonds_changed": {"broken": {"Al–O": 2}}, "neighbours_Å": "O 1.90, O 1.94, O 1.97, O 2.07, O 2.13, O 2.31", "guest's_Bader_charge_e": 1.95, "cell's_moment_μB": 2.0, "guest's_Hirshfeld_moment_μB": 1.8, "highest_filled_level": {"over_the_film's_valence_edge_eV": -0.64, "share_on_the_guest": 0.79}, "lowest_empty_level": {"over_the_film's_valence_edge_eV": 0.75, "share_on_the_guest": 0.77}, "atoms_within_3.6_Å_of_the_guest_xyz": "O -1.74 0.29 0.71; O -0.09 -1.58 -1.12; O 1.64 0.48 -0.96; O 1.26 -1.25 1.08; O 0.48 1.88 0.87; O -1.17 0.89 -1.78; Al 1.48 -1.03 -1.85; Al -2.44 1.27 -0.61; Al 2.35 1.78 0.16; Si -2.29 0.57 2.28; Al -0.22 3.29 -0.06; Si 2.85 -0.94 1.45; Al 0.33 1.95 2.70; Al 0.78 -2.92 1.58; O 3.11 0.66 1.28; Si -1.07 -2.70 -1.85; O -1.03 1.05 3.11; O -1.96 2.93 -0.17"}}}}, "doubts": ["The cells are too small for a higher charge, which may be stabler."], "run_times": ["the guest's starting places, by geometry alone, 2 runs: 10 to 15 s each on 4 vCPUs (AMD EPYC 9755).", "relaxations with a learned potential, and not DFT, 16 runs (113 atoms): 7 to 14 s each on one shared H100.", "relaxations at each charge, in r²SCAN at the searches' cutoff, in our DFT code, 2 runs (113 atoms): 231 to 247 s each on one H100.", "relaxations at each charge, in r²SCAN at the searches' cutoff, in our DFT code, 10 runs (113 atoms): 486 to 1,567 s each on 4 vCPUs (AMD EPYC 9755).", "relaxations of the film with the guest taken out, in r²SCAN at the searches' cutoff, in our DFT code, 4 runs (112 atoms): 217 to 591 s each on 4 vCPUs (AMD EPYC 9755).", "single points in r²SCAN, with the search for lower states, in our DFT code, 3 runs (112 atoms): 42 to 84 s each on 8 vCPUs (AMD EPYC 9755).", "single points in r²SCAN, then r²SCAN+rVV10, then PBEsol, with the search for lower states, in our DFT code, 10 runs (112 to 113 atoms): 40 to 377 s each on 8 vCPUs (AMD EPYC, AMD EPYC 9755).", "single points in HSE06, then DD-PBE0, with the search for lower states, in our DFT code, 2 runs (112 atoms): 13 to 15 s each on one H200.", "single points in HSE06, then DD-PBE0, with the search for lower states, in our DFT code, 8 runs (113 atoms): 27 to 40 s each on one H100.", "the free atom in r²SCAN, in our DFT code (1 atoms): 92 s on 8 vCPUs (AMD EPYC).", "the free atom in r²SCAN+rVV10, in our DFT code (1 atoms): 97 s on 8 vCPUs (AMD EPYC).", "the free atom in PBEsol, in our DFT code (1 atoms): 85 s on 8 vCPUs (AMD EPYC).", "the free atom in HSE06, in our DFT code (1 atoms): 114 s on 8 vCPUs (AMD EPYC).", "the free atom in DD-PBE0, in our DFT code (1 atoms): 369 s on 8 vCPUs (AMD EPYC 9755).", "the guest's own crystal, relaxed in r²SCAN, in our DFT code (1 atoms): 15 s on 8 vCPUs (AMD EPYC).", "the guest's own crystal, relaxed in r²SCAN+rVV10, in our DFT code (1 atoms): 14 s on 8 vCPUs (AMD EPYC).", "the guest's own crystal, relaxed in PBEsol, in our DFT code (1 atoms): 9 s on 8 vCPUs (AMD EPYC)."]}